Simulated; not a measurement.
{"formula": "Ta7Mo", "space_group": "Cmmm", "property": "orbital make-up of the electronic states", "method": {"name": "r²SCAN, with Löwdin's projections of the states", "program": "our DFT code", "known_error": "In our tests on 61 crystals, our DFT code and VASP agreed within 0.05 eV on a centre and 1 point on a share nine times in ten, but another choice of orbitals often changes a share by 10 to 60% of itself, and typically moves a centre by 0.1 eV, or by 0.3 for an early metal's d and 0.7 for a metal's p."}, "notes": ["Our DFT code projects the states on free atoms' orbitals, made orthogonal by Löwdin's method, and our own script averages over energy, so counts and shares are approximate.", "A shell's centre is the mean energy of the middle 80% of its filled states, over all its element's atoms, and its marks are the means around their 10% and 90% points. Its count includes its share of the bonds, so a formally empty shell has one too.", "Energies are from the Fermi level, and states are counted down to −17 eV. A shell may have gaps between its marks, so its centre is a mean and needn't be a level. Weight in a distant band can pull a mark far out, and the centre too.", "Densities of states are of both spins, and are converged to about 5%, except beside narrow peaks and in dips. Those at the Fermi level are averaged over about 0.1 eV, so beside a steep edge they take in its tail.", "The rest of the states lies in shells that aren't named, such as most elements' outer s, or in no orbital, as between the atoms. Most metals' empty p shells aren't projected on, so their neighbours' counts and shares take in part of that weight.", "These states are calculated without spin–orbit coupling, which would split Ta 5d."], "values": {"filled_shells": {"Ta 5d": {"electrons_per_atom": 4.0, "centre_eV": -1.79, "lower_mark_eV": -3.9, "upper_mark_eV": -0.3}, "Mo 4d": {"electrons_per_atom": 5.4, "centre_eV": -1.95, "lower_mark_eV": -3.8, "upper_mark_eV": -0.5}}, "states_at_the_fermi_level_per_eV_per_atom": 1.1, "mean_states_per_eV_per_atom_in_ranges_from_the_fermi_level": {"−1.5 to 0 eV": 1.38, "−0.3 to 0 eV": 1.39, "0 to 0.3 eV": 0.95, "0 to 1.5 eV": 0.54}, "shares_at_the_fermi_level_percent": {"Ta 5d": 76, "Mo 4d": 9, "the rest": 15}, "states_at_the_fermi_level_per_eV_per_atom_of_its_element": {"Ta 5d": 0.96, "Mo 4d": 0.76}}, "structure": {"cell": {"a": 6.584, "b": 13.146, "c": 3.273}, "sites": [["Ta", "2a", 0, 0, 0], ["Ta", "4i", 0, 0.2455, 0], ["Ta", "8q", 0.2419, 0.378, 0.5], ["Mo", "2b", 0.5, 0, 0]], "relaxed_in": "r²SCAN", "starting_structure": "a calculated one from the Alexandria database"}, "ground_state": {"method": "r²SCAN", "program": "our DFT code", "energy_above_hull_meV_per_atom": 17, "magnetic_order": "none"}, "notes_on_the_results": {"notes": ["Within 1.5 eV of the Fermi level the density of states, per eV and atom and averaged over about 0.1 eV, is highest (1.74) at the lower end of that range. Within 1.5 eV of the Fermi level it is lowest (0.28) at +1.30 eV."]}, "run_times": {"this_property": ["Our DFT code, r²SCAN single point with density of states (8 atoms, 396 k-points, 2,420-point k-mesh for the density of states): 18 s on 16 vCPUs (AMD EPYC)."]}}